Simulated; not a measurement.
{"formula": "C5H8N2O5", "space_group": "P-1", "property": "electric field gradients and quadrupole couplings", "method": {"name": "r²SCAN+rVV10", "program": "dft", "known_error": "In our tests on 74 crystals, 83 quadrupole couplings of various elements lay typically 10% from the measured ones, and within 25% four times in five, though small ones can be far off."}, "notes": ["The gradients are for atoms at rest. Vzz is the tensor's principal value of largest size. A coupling is the size of eQVzz/h, for the isotope's tabulated quadrupole moment Q (Stone, IAEA, INDC(NDS)-0833, 2021). A site's number counts its element's sites in the structure's order.", "Our tests had no ²H, and no ¹⁴N in a molecule. Where water or a CH₃, NH₃ or NH₄ group turns, a measured coupling is an average, and can be far smaller.", "The remaining notes are on the crystal's structure and ground state.", "In a crystal of molecules, the gap in r²SCAN+rVV10 was typically 35 to 45% narrower than by G₀W₀ in our tests."], "caution": "Some of these results are doubtful; see the notes after them.", "structure": {"cell": {"a": 6.292, "b": 7.448, "c": 7.753, "alpha": 72.41, "beta": 80.93, "gamma": 76.26}, "sites": [["C", "2i", 0.0631, 0.3199, 0.344], ["C", "2i", 0.1736, 0.6779, 0.586], ["C", "2i", 0.3042, 0.3477, 0.7957], ["C", "2i", 0.3049, 0.7985, 0.8969], ["C", "2i", 0.3233, 0.5575, 0.7366], ["H", "2i", 0.1397, 0.7804, 0.1471], ["H", "2i", 0.2046, 0.823, 0.5373], ["H", "2i", 0.2097, 0.6118, 0.4739], ["H", "2i", 0.2146, 0.5396, 1.0128], ["H", "2i", 0.2409, 0.9918, 0.0428], ["H", "2i", 0.341, 0.1526, 0.313], ["H", "2i", 0.3622, 0.1234, 0.7092], ["H", "2i", 0.4933, 0.5626, 0.6801], ["O", "2i", 0.1337, 0.4678, 0.2724], ["O", "2i", 0.1856, 0.1466, 0.3644], ["O", "2i", 0.2474, 0.2651, 0.9519], ["O", "2i", 0.3586, 0.2675, 0.6614], ["O", "2i", 0.3971, 0.9027, 0.7584], ["N", "2i", 0.2381, 0.854, 0.0496], ["N", "2i", 0.2732, 0.6272, 0.896]], "relaxed_in": "r²SCAN+rVV10", "starting_structure": "a measured one from the Crystallography Open Database"}, "values": {"sites": {"C1": {"Vzz_1e21_V_per_m2": 4.1, "asymmetry": 0.8}, "C2": {"Vzz_1e21_V_per_m2": -1.47, "asymmetry": 0.9}, "C3": {"Vzz_1e21_V_per_m2": 3.86, "asymmetry": 0.72}, "C4": {"Vzz_1e21_V_per_m2": 2.67, "asymmetry": 0.1}, "C5": {"Vzz_1e21_V_per_m2": 2.51, "asymmetry": 0.62}, "H1": {"Vzz_1e21_V_per_m2": 3.67, "asymmetry": 0.18, "isotope": "2H", "quadrupole_coupling_size_MHz": 0.253, "highest_NQR_line_MHz": 0.201}, "H2": {"Vzz_1e21_V_per_m2": 2.71, "asymmetry": 0.03, "isotope": "2H", "quadrupole_coupling_size_MHz": 0.187, "highest_NQR_line_MHz": 0.142}, "H3": {"Vzz_1e21_V_per_m2": 2.69, "asymmetry": 0.03, "isotope": "2H", "quadrupole_coupling_size_MHz": 0.186, "highest_NQR_line_MHz": 0.141}, "H4": {"Vzz_1e21_V_per_m2": 3.24, "asymmetry": 0.2, "isotope": "2H", "quadrupole_coupling_size_MHz": 0.224, "highest_NQR_line_MHz": 0.179}, "H5": {"Vzz_1e21_V_per_m2": 3.25, "asymmetry": 0.19, "isotope": "2H", "quadrupole_coupling_size_MHz": 0.225, "highest_NQR_line_MHz": 0.179}, "H6": {"Vzz_1e21_V_per_m2": 2.68, "asymmetry": 0.13, "isotope": "2H", "quadrupole_coupling_size_MHz": 0.186, "highest_NQR_line_MHz": 0.145}, "H7": {"Vzz_1e21_V_per_m2": 2.1, "asymmetry": 0.16, "isotope": "2H", "quadrupole_coupling_size_MHz": 0.145, "highest_NQR_line_MHz": 0.114}, "H8": {"Vzz_1e21_V_per_m2": 2.56, "asymmetry": 0.05, "isotope": "2H", "quadrupole_coupling_size_MHz": 0.177, "highest_NQR_line_MHz": 0.135}, "O1": {"Vzz_1e21_V_per_m2": -14.1, "asymmetry": 0.22, "isotope": "17O", "quadrupole_coupling_size_MHz": 8.71, "highest_NQR_line_MHz": 2.59}, "O2": {"Vzz_1e21_V_per_m2": 12.4, "asymmetry": 0.15, "isotope": "17O", "quadrupole_coupling_size_MHz": 7.69, "highest_NQR_line_MHz": 2.3}, "O3": {"Vzz_1e21_V_per_m2": -13.8, "asymmetry": 0.18, "isotope": "17O", "quadrupole_coupling_size_MHz": 8.52, "highest_NQR_line_MHz": 2.54}, "O4": {"Vzz_1e21_V_per_m2": 12.3, "asymmetry": 0.21, "isotope": "17O", "quadrupole_coupling_size_MHz": 7.64, "highest_NQR_line_MHz": 2.27}, "O5": {"Vzz_1e21_V_per_m2": 12.8, "asymmetry": 0.86, "isotope": "17O", "quadrupole_coupling_size_MHz": 7.92, "highest_NQR_line_MHz": 2.14}, "N1": {"Vzz_1e21_V_per_m2": -8.31, "asymmetry": 0.3, "Vzz_axis": "at 84° to the line to its nearest atom, an H", "isotope": "14N", "quadrupole_coupling_size_MHz": 4.11, "highest_NQR_line_MHz": 3.39}, "N2": {"Vzz_1e21_V_per_m2": -8.96, "asymmetry": 0.34, "Vzz_axis": "at 89° to the line to its nearest atom, an H", "isotope": "14N", "quadrupole_coupling_size_MHz": 4.43, "highest_NQR_line_MHz": 3.7}}}, "ground_state": {"method": "r²SCAN+rVV10", "program": "dft", "energy_above_hull_meV_per_atom": 107, "magnetic_order": "none"}, "notes_on_the_results": {"notes": ["By Löwdin's projections, N1's p orbital along the axis of Vzz holds 1.69 electrons, and the two across it 1.28 each on average; N2's p orbital along the axis of Vzz holds 1.65 electrons, and the two across it 1.23 each on average. These counts move charge from anions to cations, so they compare only between sites with like neighbours, and to about 0.03 electron. In our tests such counts followed large changes of a gradient, but not always those of about 10%.", "Where the asymmetry is near 1, Vzz's sign and axis say little.", "The remaining notes are on the crystal's structure and ground state.", "Its volume ends 6% smaller than in the measured structure from which it began. The calculation leaves out thermal and zero-point expansion."]}, "run_times": {"this_property": ["r²SCAN+rVV10 single point with electric field gradients (40 atoms, 140 k-points): 16 s on 16 vCPUs (AMD EPYC).", "r²SCAN+rVV10 single point (40 atoms, 140 k-points): 25 s on 16 vCPUs (AMD EPYC).", "Together these used 11 vCPU-minutes."]}}